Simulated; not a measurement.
{"material": "amorphous SiO₂/largely crystalline HfO₂ with an oxide layer of 75% Gd and 25% Ge", "family": "dipole layers between amorphous silica and largely crystalline hafnia", "design": {"dopant": "Ge", "codopant": "Gd", "share": 75}, "added_cations_1e14_per_cm2": {"Gd": 5.44, "Ge": 1.81}, "method": "Learned potentials made this structure. NEP89 quenched the two films, and PET-MAD relaxed them, and then, with every mass set to 25 u, melted the middle of the stack at 5000 K, held it at 3200 K for 4.5 ps, cooled it to 1400 K in 9 ps and then to 100 K, and relaxed it. r²SCAN in VASP at 420 eV (PAW, Γ point, dipole correction) then relaxed it for up to 12 steps, towards 0.12 eV/Å. Atoms tagged 0 stayed where the potentials put them, and those tagged 2 moved as one body. A threshold shift is the vacuum step of a blank, which is the same stack with a layer of HfO₂, less this stack's. The learned potential is poor for open 4f shells, so it melted Y in place of Gd, and only the DFT relaxation tells the two apart. There Gd is trivalent, with its 4f electrons held in the core, so their levels are left out of the gap. Our DFT code has no PAW file of Eu, Gd or Yb with 4f in the core, so VASP calculated these cells. The undoped ones are our DFT code's.", "check_against_measurements": "This method missed its check: for six elements, differences between mean shifts were 0.32 V off, where 0.25 was allowed and predicting no change gives 0.44. That supports a large change's direction, and not its size. The other quantities are unchecked. Measured with Gd alone, in other stacks: about −0.35 V from a cap of unknown dose, though +0.11 V without the gate's silicon overlayer (Caraveo-Frescas et al., Applied Physics Letters, 2012). No measured shift was compared for Ge.", "limits": "There is no silicon channel, gate metal or fixed charge, and the layer was put at the interface by hand. The potentials have no explicit long-range electrostatics. PET-MAD's energies favour large dipoles more than r²SCAN's do, so it probably exaggerates differences between layers. The slab's free faces can set its gap. The melt's height is fixed by an assumed volume for each oxide, which the added thickness mostly repeats.", "note": "This is one small glass. Its step scatters from glass to glass by 0.6 to 1.2 V, depending on the layer, so only the mean of many is a prediction. A state's shares are of its weight inside VASP's PAW spheres, and another division would give other shares.", "zero_of_the_shifts": "The blank only adds HfO₂ to HfO₂, which should shift nothing, yet its vacuum step lies 0.26 ± 0.05 V from that of the stack with no layer, for an unknown cause. So the zero of these shifts is unsure by about that much, and those from the blank were mostly more negative than the measured ones.", "threshold_shift_of_all_cells_V": {"mean": -0.382, "standard_error": 0.074, "cells": 127, "mean_from_the_stack_with_no_layer": -0.122}, "r2SCAN": {"vacuum_step_hafnia_less_silica_eV": -2.461, "slab_gap_eV": 3.419, "highest_filled_state_shares": {"O": 0.95, "Si": 0.0, "Hf": 0.01, "Gd": 0.03, "Ge": 0.01}, "lowest_empty_state_shares": {"O": 0.15, "Si": 0.0, "Hf": 0.85, "Gd": 0.0, "Ge": 0.0}, "threshold_shift_V": 1.445, "largest_force_left_eV_per_angstrom": 0.254, "dopants": {"Gd": {"effective_coordination_number": 5.25, "oxygen_bond_angstrom": 2.282, "share_of_its_oxygens_on_Si": 0.29, "share_of_its_oxygens_on_Hf": 0.68}, "Ge": {"effective_coordination_number": 3.91, "oxygen_bond_angstrom": 1.766, "share_of_its_oxygens_on_Si": 0.38, "share_of_its_oxygens_on_Hf": 0.38}}, "Si_O_Si_bridges": 43, "oxygens_on_one_Si": 10, "O_O_bonds": 0}, "structure_from_the_learned_potentials": {"cell_angstrom": [10.5, 10.5, 30.0], "elements": "O Si O O O Si Si Si Si O O Si O O O O Si O O O O O O Si O Si O O O O O Si O O O O Si O O Si O O Si O Si Si O O O Si Si Si Si O Si Si O Si O O O Si Si O O O O O O O O O O Hf O O O Hf Hf Hf O O O Hf O O O O Hf Hf Hf Hf O Hf Hf O O O O O Hf Hf O O O Hf Hf Hf O O O O O O O Hf O O O O O O O Hf O O Hf Hf Hf O O Hf O O O O Hf O O O O O O Hf O Gd Gd Ge Gd O O O O O Gd O O O Gd Ge O O O O Gd", "tags": "100111011111110000011000110101110111101010111000010100011101000001110001222211122121211111112122112221212221222211121112211212122111221122112212111111111111111111111", "positions_angstrom": [[3.636, 9.691, 18.703], [4.524, 10.298, 6.157], [1.972, 4.996, 6.703], [3.142, 10.431, 10.138], [1.597, 4.846, 10.583], [3.558, 2.931, 12.681], [3.104, 3.962, 7.273], [7.324, 0.075, 16.903], [5.59, 9.09, 11.574], [9.429, 9.529, 12.326], [7.706, 7.039, 15.199], [0.259, 9.592, 13.242], [4.261, 9.643, 12.308], [7.458, 3.037, 10.754], [4.598, 0.019, 7.795], [3.506, 0.895, 5.494], [0.924, 6.164, 7.168], [7.426, 4.479, 6.55], [9.435, 8.549, 8.867], [9.61, 6.112, 10.454], [6.864, 10.009, 11.942], [1.912, 10.171, 7.098], [0.801, 6.593, 8.737], [9.848, 1.529, 6.501], [1.54, 10.049, 12.381], [5.571, 6.044, 11.686], [3.828, 8.836, 5.933], [8.67, 1.413, 12.384], [4.62, 3.964, 6.606], [0.399, 5.751, 12.609], [4.264, 5.924, 10.717], [10.314, 7.397, 9.718], [3.237, 8.404, 8.451], [4.98, 2.735, 13.516], [5.33, 5.387, 13.183], [0.776, 7.932, 10.913], [2.984, 10.496, 11.776], [7.57, 10.186, 7.75], [9.874, 3.608, 11.472], [2.565, 8.672, 6.977], [2.75, 7.05, 12.534], [9.697, 3.078, 6.908], [8.472, 2.969, 12.022], [5.903, 7.586, 12.011], [1.212, 7.15, 12.303], [2.15, 1.126, 6.377], [9.974, 0.565, 7.814], [9.91, 5.659, 6.784], [6.497, 2.114, 7.137], [3.215, 4.736, 10.331], [7.138, 0.727, 6.567], [8.359, 0.02, 11.664], [8.919, 4.444, 7.256], [8.658, 4.427, 8.874], [4.135, 9.626, 9.08], [7.298, 4.343, 9.814], [5.397, 9.136, 9.947], [0.1, 5.005, 11.207], [6.092, 4.233, 8.752], [0.53, 7.999, 13.522], [2.488, 2.455, 7.272], [8.942, 10.105, 8.632], [6.124, 3.7, 7.209], [1.508, 7.546, 6.494], [8.492, 1.073, 5.722], [6.87, 5.506, 10.858], [8.644, 0.204, 10.085], [1.338, 8.704, 16.941], [3.309, 4.565, 8.738], [6.03, 0.002, 5.621], [0.724, 1.404, 5.644], [3.809, 3.494, 11.17], [3.65, 2.803, 22.688], [5.4, 3.919, 22.97], [0.153, 5.33, 22.488], [5.394, 5.29, 24.439], [3.185, 7.09, 19.272], [9.16, 2.986, 19.012], [7.154, 5.368, 20.383], [7.153, 1.336, 24.079], [7.151, 0.08, 22.497], [8.941, 4.184, 20.865], [1.899, 0.04, 24.451], [7.859, 5.582, 16.663], [7.148, 8.054, 22.68], [5.592, 6.564, 20.205], [10.307, 2.158, 14.858], [1.89, 9.802, 20.765], [1.901, 8.615, 18.802], [3.805, 0.252, 20.401], [0.003, 5.622, 20.368], [1.958, 3.266, 18.735], [3.638, 5.33, 22.488], [8.468, 2.733, 15.193], [8.904, 3.918, 22.973], [8.897, 5.293, 24.44], [0.53, 2.109, 19.66], [5.429, 4.094, 20.783], [8.906, 0.041, 24.449], [5.401, 0.041, 24.453], [5.398, 9.171, 22.98], [3.806, 5.492, 20.301], [3.647, 0.079, 22.496], [3.724, 4.341, 18.684], [0.153, 2.803, 22.69], [3.644, 6.581, 24.073], [1.901, 3.921, 22.976], [10.474, 0.389, 20.49], [0.152, 0.081, 22.492], [0.146, 8.055, 22.683], [5.404, 2.483, 24.499], [1.893, 7.734, 24.503], [8.644, 6.651, 20.107], [9.157, 2.151, 17.285], [5.546, 1.376, 20.501], [3.652, 1.334, 24.079], [9.186, 6.943, 17.443], [8.977, 9.456, 20.856], [6.754, 4.034, 15.671], [1.903, 2.483, 24.506], [5.398, 7.731, 24.501], [3.29, 1.868, 19.329], [6.207, 9.374, 16.642], [7.145, 6.584, 24.069], [7.411, 1.058, 15.628], [7.143, 5.329, 22.484], [7.082, 0.054, 20.289], [8.898, 9.171, 22.976], [0.152, 1.332, 24.08], [9.345, 4.538, 15.865], [4.735, 7.812, 14.998], [9.128, 8.357, 18.86], [7.154, 2.804, 22.686], [8.894, 7.733, 24.5], [8.643, 1.427, 20.226], [1.898, 4.572, 20.714], [1.896, 9.171, 22.976], [3.646, 8.054, 22.689], [7.419, 4.251, 18.62], [1.617, 2.571, 16.949], [1.897, 5.291, 24.45], [8.902, 2.484, 24.506], [7.234, 8.896, 19.137], [0.146, 6.585, 24.073], [0.106, 4.467, 18.742], [5.238, 8.142, 18.723], [10.485, 7.599, 15.678], [5.411, 4.104, 14.514], [3.356, 6.307, 14.45], [8.762, 9.802, 17.155], [6.15, 6.719, 17.253], [2.52, 3.848, 13.492], [0.144, 9.898, 18.804], [4.139, 4.6, 15.556], [0.168, 0.657, 16.551], [1.419, 6.05, 15.467], [0.025, 9.975, 14.772], [3.042, 1.451, 12.407], [5.363, 2.773, 18.879], [6.226, 7.809, 15.779], [5.326, 9.374, 20.837], [0.48, 7.41, 19.653], [6.717, 0.88, 18.244], [7.995, 3.601, 13.404], [1.12, 3.89, 15.189]]}, "structure_after_r2SCAN": {"cell_angstrom": [10.5, 10.5, 30.0], "elements": "O Si O O O Si Si Si Si O O Si O O O O Si O O O O O O Si O Si O O O O O Si O O O O Si O O Si O O Si O Si Si O O O Si Si Si Si O Si Si O Si O O O Si Si O O O O O O O O O O Hf O O O Hf Hf Hf O O O Hf O O O O Hf Hf Hf Hf O Hf Hf O O O O O Hf Hf O O O Hf Hf Hf O O O O O O O Hf O O O O O O O Hf O O Hf Hf Hf O O Hf O O O O Hf O O O O O O Hf O Gd Gd Ge Gd O O O O O Gd O O O Gd Ge O O O O Gd", "tags": "100111011111110000011000110101110111101010111000010100011101000001110001222211122121211111112122112221212221222211121112211212122111221122112212111111111111111111111", "positions_angstrom": [[3.922, 10.742, 18.658], [4.524, 10.298, 6.157], [1.972, 4.996, 6.703], [3.18, 10.526, 10.083], [1.724, 4.954, 10.679], [3.822, 3.055, 12.669], [3.104, 3.962, 7.273], [7.621, 0.972, 16.92], [5.657, 9.24, 11.53], [9.459, 9.75, 12.361], [8.04, 7.938, 15.192], [0.338, 9.92, 13.181], [4.252, 9.627, 12.228], [7.493, 3.21, 10.847], [4.598, 0.019, 7.795], [3.506, 0.895, 5.494], [0.924, 6.164, 7.168], [7.426, 4.479, 6.55], [9.435, 8.549, 8.867], [9.697, 6.16, 10.537], [6.864, 10.232, 11.923], [1.912, 10.171, 7.098], [0.801, 6.593, 8.737], [9.848, 1.529, 6.501], [1.579, 10.377, 12.251], [5.649, 6.24, 11.584], [3.828, 8.836, 5.933], [8.684, 1.601, 12.406], [4.62, 3.964, 6.606], [0.528, 5.919, 12.709], [4.304, 6.097, 10.669], [10.355, 7.435, 9.733], [3.237, 8.404, 8.451], [5.203, 3.066, 13.608], [5.443, 5.711, 13.137], [0.82, 8.017, 10.919], [3.088, 10.641, 11.71], [7.57, 10.186, 7.75], [10.009, 3.707, 11.528], [2.565, 8.672, 6.977], [2.824, 7.262, 12.583], [9.697, 3.078, 6.908], [8.563, 3.163, 12.066], [6.05, 7.756, 11.947], [1.277, 7.356, 12.361], [2.15, 1.126, 6.377], [9.974, 0.565, 7.814], [9.91, 5.659, 6.784], [6.497, 2.114, 7.137], [3.318, 4.838, 10.32], [7.138, 0.727, 6.567], [8.38, 0.214, 11.661], [8.919, 4.444, 7.256], [8.658, 4.427, 8.874], [4.135, 9.626, 9.08], [7.303, 4.416, 9.796], [5.441, 9.206, 9.912], [0.234, 5.112, 11.305], [6.092, 4.233, 8.752], [0.629, 8.327, 13.509], [2.488, 2.455, 7.272], [8.942, 10.105, 8.632], [6.124, 3.7, 7.209], [1.508, 7.546, 6.494], [8.492, 1.073, 5.722], [6.908, 5.675, 10.736], [8.677, 0.264, 10.078], [1.564, 9.495, 16.964], [3.309, 4.565, 8.738], [6.03, 0.002, 5.621], [0.724, 1.404, 5.644], [4.029, 3.657, 11.165], [4.0, 3.917, 22.636], [5.75, 5.033, 22.917], [0.503, 6.444, 22.435], [5.743, 6.404, 24.386], [3.503, 8.135, 19.303], [9.527, 4.001, 18.959], [7.51, 6.413, 20.35], [7.503, 2.45, 24.026], [7.5, 1.194, 22.444], [9.294, 5.212, 20.811], [2.249, 1.154, 24.398], [8.007, 6.466, 16.65], [7.497, 9.168, 22.627], [5.943, 7.56, 20.089], [10.536, 2.931, 14.852], [2.227, 10.84, 20.746], [2.214, 9.622, 18.787], [4.135, 1.294, 20.355], [0.355, 6.624, 20.327], [2.272, 4.249, 18.646], [3.988, 6.444, 22.435], [8.757, 3.628, 15.25], [9.253, 5.032, 22.92], [9.246, 6.407, 24.387], [0.859, 3.155, 19.652], [5.777, 5.145, 20.749], [9.255, 1.155, 24.396], [5.75, 1.155, 24.4], [5.747, 10.285, 22.927], [4.142, 6.512, 20.249], [3.997, 1.193, 22.443], [4.02, 5.377, 18.632], [0.502, 3.917, 22.637], [3.993, 7.695, 24.02], [2.25, 5.035, 22.923], [10.815, 1.421, 20.428], [0.502, 1.195, 22.439], [0.496, 9.169, 22.63], [5.754, 3.597, 24.446], [2.242, 8.848, 24.45], [9.007, 7.687, 20.193], [9.473, 3.086, 17.289], [5.886, 2.408, 20.452], [4.001, 2.448, 24.026], [9.298, 7.806, 17.539], [9.331, 10.515, 20.819], [6.877, 4.8, 15.676], [2.253, 3.597, 24.454], [5.748, 8.845, 24.448], [3.607, 2.926, 19.353], [6.525, 10.262, 16.628], [7.495, 7.698, 24.016], [7.754, 1.936, 15.653], [7.493, 6.443, 22.431], [7.424, 1.076, 20.245], [9.248, 10.285, 22.923], [0.502, 2.446, 24.027], [9.509, 5.504, 15.823], [5.141, 8.781, 14.753], [9.453, 9.313, 18.861], [7.504, 3.918, 22.633], [9.243, 8.847, 24.447], [8.978, 2.447, 20.143], [2.242, 5.618, 20.702], [2.246, 10.285, 22.924], [3.996, 9.168, 22.636], [7.749, 5.27, 18.587], [1.912, 3.395, 16.96], [2.247, 6.405, 24.397], [9.251, 3.598, 24.453], [7.574, 9.852, 19.182], [0.496, 7.699, 24.02], [0.473, 5.483, 18.686], [5.549, 9.178, 18.638], [10.767, 8.173, 15.749], [5.523, 4.533, 14.513], [3.796, 7.116, 14.452], [9.053, 10.704, 17.199], [6.279, 7.618, 17.095], [2.656, 3.84, 13.403], [0.498, 10.91, 18.764], [4.15, 5.113, 15.413], [0.429, 1.379, 16.422], [1.858, 6.776, 15.49], [0.236, 10.459, 14.684], [3.486, 1.519, 12.39], [5.686, 3.804, 18.816], [6.551, 8.75, 15.671], [5.655, 10.435, 20.799], [0.803, 8.408, 19.613], [6.999, 1.778, 18.234], [8.161, 3.977, 13.386], [1.574, 4.59, 15.049]]}, "run_times": ["melt and quench of 2 cells with the learned potential PET-MAD, 64 runs (165 atoms): 3,140 to 6,475 s each on 4 vCPUs (AMD EPYC, Intel Xeon).", "r²SCAN relaxation in VASP, 128 runs (165 atoms): 1,196 to 7,557 s each on 16 vCPUs (AMD EPYC, Intel Xeon).", "HSE06 single point in VASP, 4 runs (165 atoms): 1,632 to 2,377 s each on 16 vCPUs (AMD EPYC)."]}